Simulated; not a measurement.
{"property": "XPS core-level shifts at a defect", "host": "rock-salt MgO", "formula": "MgO", "space_group": "Fm-3m", "defect": "Os on a site of Mg", "symbol": "Os_Mg(0)", "charge": 0, "series": ["Core-level shifts of the host's atoms around a guest on a site of Mg in rock-salt MgO"], "method": "Every value is calculated by DFT, and not measured, in the plane-wave PAW program VASP 6.6.1. The cell has 160 sites, on a lattice from r²SCAN in our DFT code, with one mean-value k-point, a cutoff of 410 eV and the PAW files Mg_GW, O and Os_pv. The start is the lowest state of this charge in an earlier search of many sites, shapes and spins, in r²SCAN and HSE06. Its relaxation is in the meta-GGA r²SCAN, as a closed shell. That state's bonds, charges and core levels are used to choose at most three atoms, within 5.5 Å of the defect. On that structure, r²SCAN, the screened hybrid HSE06 and the GGA PBEsol give each one's binding energy as the difference of two total energies (ΔSCF), without and with a whole core hole. Its electron leaves the cell, the valence electrons relax, and the atoms and the other core electrons are held. The hole has no spin, and there is no spin–orbit coupling. Such an energy holds a constant of the PAW file, so only its shift is given, from a reference in the same supercell. Our own code aligns each cell with the perfect one by its far atoms' core levels, and takes out the potential of a charged defect's images, as Kumagai and Oba's point charges (Phys. Rev. B 89, 195205) in the crystal's calculated static permittivity. Bader charges are from critic2, with the smooth valence density summed in the whole density's basins, so they can differ from all-electron ones. The warm-ups start from neutral atoms' density, which in a charged cell draws a harmless warning from VASP's mixer (BRMIX).", "definitions": "A positive shift is to a higher binding energy. It's that between two peaks of one sample, with one Fermi level, in the limit of few defects. A defect that moves the Fermi level also moves all the peaks together, which isn't counted. A charged defect's own potential is counted, with no screening by free carriers or by a nearby defect of the other sign. The initial-state part is from the Kohn–Sham core level in the ground state, and the screening part is the rest, which is negative where the electrons screen the hole better than at the reference. The final state is the one that an SCF with a closed shell reached, and there are no satellites, widths or intensities. Few atoms lie beside a dilute defect, so a shift doesn't show that its peak could be seen. A small v is a vacancy.", "lab_check": "This method missed its lab check, whose mark was a mean miss of 25%. On 36 shifts of a host's atom with one or two known bonds changed, r²SCAN's mean miss was 0.63 eV, or 56% of the measured shifts' mean size (59% in HSE06 and 52% in PBEsol). Of the 34 that were measured at 0.3 eV or more, it gave 33 the right sign and 1 almost no shift, but it gave the smaller shift of Si–H in silicon the wrong sign. All are lines of O, C, Si, Ge or As, so no metal's line was checked, and none was measured at a lone defect in a bulk crystal. They are of the same bond at a surface, at an interface or in a film, where its strain, screening and charge differ. Our shift was too large in 13 of the 14 where our defect was charged (mostly O–H), and too small in 15 of the 22 where it was neutral. On 6 shifts between two forms of a guest, mostly in heavily doped or implanted samples, r²SCAN's mean miss was 2.55 eV (89%), with every sign right. Most of that miss is from two shifts in SiO₂ between forms of opposite charge, which it made about 2.5 times too large.", "known_error": "In our tests in r²SCAN, a cell about twice as large moved 35 shifts at 16 charged defects by a mean 0.02 eV (1.5% of their mean size) and at most 0.08, and 12 shifts at 6 neutral ones by a mean 0.04 eV (6%) and at most 0.15, at a deep defect in silicon. A cutoff of 600 eV with harder PAW files for the light elements moved 20 shifts by a mean 0.01 eV (0.7%). Like atoms' core levels in the perfect cells differ by up to 0.04 eV, and mostly by under 0.01, so a shift of under 0.1 eV means little. Searching 47 defects again, with three times the random moves, found a state that was over 0.1 eV lower at 5 of their 154 stable charges (3%), all in oxides.", "notes": ["Os's own line isn't given, as this defect is the reference for Os's other forms in this crystal.", "In our test on one pair of gas molecules, the frozen core of this PAW file for Mg made the Mg 2p shift 13% larger than all-electron ΔSCF's in PySCF."], "lines": [{"line": "O 1s", "atom": "O5", "which": "the O whose bonds the defect changes most, or one of several such, which is on or near a site of its own, 2.2 Å from the nearest part of the defect", "neighbours_in_r²SCAN": "5 Mg at 2.05 to 2.10 Å and 1 Os at 2.18 Å", "Bader_charge_in_r²SCAN_e": -1.54, "against": "the line of O in the perfect crystal", "shift_eV": {"r²SCAN": 0.17, "HSE06": 0.22, "PBEsol": 0.22}, "agreement_between_methods": "The three methods agree on the sign. They span 0.05 eV, or 25% of their mean size.", "parts_in_r²SCAN_eV": {"initial_state": 0.47, "screening": -0.3}, "alignment_and_images_included_in_r²SCAN_eV": 0.04, "reference_sites_in_r²SCAN": [{"neighbours": "6 Mg at 2.10 Å", "Bader_charge_e": -1.67}]}, {"line": "Mg 2p", "atom": "Mg11", "which": "of the Mg at and around the defect, the one with the largest initial-state shift, which is on or near a site of its own, 3.0 Å from the nearest part of the defect", "neighbours_in_r²SCAN": "6 O at 2.10 to 2.11 Å", "Bader_charge_in_r²SCAN_e": 1.67, "against": "the line of Mg in the perfect crystal", "shift_eV": {"r²SCAN": 0.04, "HSE06": 0.04, "PBEsol": 0.02}, "agreement_between_methods": "The three methods agree that it's within 0.1 eV of zero. They span 0.02 eV.", "parts_in_r²SCAN_eV": {"initial_state": 0.06, "screening": -0.02}, "alignment_and_images_included_in_r²SCAN_eV": 0.04, "reference_sites_in_r²SCAN": [{"neighbours": "6 O at 2.10 Å", "Bader_charge_e": 1.67}]}], "structure_in_r²SCAN": {"shape": "One Os lies on a 6-fold site of Mg, with 6 O at 2.18 Å.", "largest_force_eV_per_Å": 0.03, "nearest_and_most_shifted_atoms": {"columns": "atom, x, y and z (Å from the defect's middle), Bader charge (e), and initial-state shift (eV; Mg 2p and O 1s) from its own site in the perfect crystal, or for one of the defect's own atoms from its reference", "rows": ["Os1 0.000 0.000 0.000 +0.86 –", "O2 0.000 0.001 -2.181 -1.54 +0.47", "O3 -2.182 0.000 0.000 -1.54 +0.47", "O4 2.182 0.001 0.000 -1.54 +0.47", "O5 0.000 2.182 0.000 -1.54 +0.47", "O6 0.000 -2.182 0.000 -1.54 +0.47", "O7 0.000 0.000 2.182 -1.54 +0.47", "Mg8 -2.099 0.000 -2.100 +1.67 +0.06", "Mg9 -2.100 0.000 2.100 +1.67 +0.06", "Mg10 2.100 0.001 -2.099 +1.67 +0.06", "Mg11 0.000 -2.100 -2.099 +1.67 +0.06", "Mg12 -2.100 -2.100 0.000 +1.67 +0.06", "Mg13 2.100 -2.100 0.000 +1.67 +0.06", "Mg14 2.100 0.001 2.100 +1.67 +0.06", "Mg15 0.000 -2.100 2.100 +1.67 +0.06", "Mg16 -2.100 2.101 0.000 +1.67 +0.06"]}, "primitive_cell_Å": ["2.1019 -2.1019 0.0000", "-2.1019 0.0000 -2.1019", "2.1019 2.1019 0.0000"], "supercell_matrix": [[1, 4, 5], [-1, -2, 3], [3, -2, -1]], "nearest_image_Å": 12.6}, "run_times": ["r²SCAN relaxation in VASP, with core levels and a triplet's single point (160 atoms): 897 s on 16 vCPUs (Intel Xeon).", "r²SCAN relaxation of the perfect cell in VASP, with core levels and Bader charges (160 atoms): 262 s on 16 vCPUs (AMD EPYC).", "r²SCAN single point in VASP, and its Bader charges in critic2, 2 runs (160 atoms): 169 to 300 s each on 16 vCPUs (AMD EPYC).", "r²SCAN single points without a core hole and with each, in VASP, from a semilocal warm-up, 3 runs (160 atoms): 244 to 396 s each on 16 vCPUs (AMD EPYC).", "HSE06 single point without a core hole, in VASP, from a semilocal warm-up, 2 runs (160 atoms): 462 to 622 s each on 16 vCPUs (AMD EPYC).", "HSE06 single point with a core hole, in VASP, from a semilocal warm-up, 4 runs (160 atoms): 502 to 730 s each on 16 vCPUs (AMD EPYC).", "PBEsol single points without a core hole and with each, in VASP, from a semilocal warm-up, 3 runs (160 atoms): 115 to 192 s each on 16 vCPUs (AMD EPYC).", "PBEsol single point without a core hole, in VASP, from a semilocal warm-up (160 atoms): 59 s on 16 vCPUs (AMD EPYC)."]}